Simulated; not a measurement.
{"formula": "LuGaO3", "space_group": "Pnma", "property": "elastic stiffness", "method": {"name": "r²SCAN, from the stresses under strains of about 1% with the atoms relaxed, at 0 K", "program": "dft", "known_error": "In our tests of r²SCAN on semiconductors and insulators without moments, the bulk modulus was typically 6% from the measured one (167 crystals), and the shear modulus 4%, mostly too high (57)."}, "notes": ["The constants are the independent ones, in Voigt's notation, with x along a and y in the plane of a and b.", "The first three moduli are a polycrystal's, as Hill's means of Reuss's and Voigt's bounds, and they give the sound speeds and the Debye temperature. The hydrostatic bulk modulus is a single crystal's, in the limit of zero pressure. The minimum conductivity is Cahill's estimate of what vibrations alone would carry in the same solid fully disordered, at high temperature, and isn't the crystal's.", "An elastically stable crystal can still have unstable vibrations.", "The remaining notes are on the crystal's structure and ground state.", "Another structure of this formula, one from the Materials Project in space group P6_3cm, lies 22 meV per atom below the crystal.", "The gap in r²SCAN is typically 20 to 30% too narrow, by our tests."], "structure": {"cell": {"a": 5.498, "b": 7.494, "c": 5.176}, "sites": [["Lu", "4c", 0.0712, 0.25, 0.4793], ["Ga", "4a", 0, 0, 0], ["O", "4c", 0.4581, 0.25, 0.6173], ["O", "8d", 0.1938, 0.5594, 0.6911]], "relaxed_in": "r²SCAN", "starting_structure": "a calculated one from the Open Quantum Materials Database"}, "values": {"bulk_modulus_GPa": 208, "shear_modulus_GPa": 96.0, "young_modulus_GPa": 249, "poisson_ratio": 0.3, "elastically_stable": true, "elastic_constants_GPa": {"C11": 358, "C12": 163, "C13": 146, "C22": 287, "C23": 140, "C33": 338, "C44": 93.5, "C55": 85.1, "C66": 132}, "density_g_per_cm3": 9.12, "hydrostatic_bulk_modulus_GPa": 207, "bulk_modulus_bounds_GPa": [207, 209], "shear_modulus_bounds_GPa": [94.2, 97.7], "universal_anisotropy_index": 0.2, "bulk_over_shear_modulus": 2.17, "young_moduli_along_x_y_z_GPa": [250, 193, 253], "linear_compressibilities_along_x_y_z_per_TPa": [1.23, 2.01, 1.59], "longitudinal_sound_speed_km_per_s": 6.07, "transverse_sound_speed_km_per_s": 3.24, "mean_sound_speed_km_per_s": 3.62, "debye_temperature_K": 490, "minimum_lattice_thermal_conductivity_W_per_m_K": 1.4}, "measured": ["Measured on LuGaO3 (phase not stated): density 8.8 g/cm³."], "ground_state": {"method": "r²SCAN", "program": "dft", "energy_above_hull_meV_per_atom": 35, "magnetic_order": "none"}, "run_times": {"this_property": ["r²SCAN relaxation in a fixed cell for the elastic constants, 6 runs (20 atoms, 96 k-points, 4 steps): 17 to 22 s each on 16 vCPUs (AMD EPYC), summing to 1.9 min."]}}